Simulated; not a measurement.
{"formula": "BaTe", "space_group": "Fm-3m", "property": "an insulator's gap by self-consistent GW, with excitons in the screening", "method": {"name": "QSGW with the vertex, starting from the crystal as relaxed in r²SCAN+rVV10", "program": "VASP 6.6.1; our DFT code", "as_run": ["QSGW with the vertex, by VASP on top of our DFT code's G₀W₀, on the structure that r²SCAN+rVV10 relaxed in our DFT code, without spin–orbit coupling or phonons. Starting from HSE06, the levels and orbitals are iterated in both G and the screening, first plainly and then with the attraction between electrons and holes in the screening."], "by_quantity": ["band gap, least direct gap: QSGW with the vertex"], "in_general": "Quasiparticle self-consistent GW, with a vertex that adds the attraction between electrons and holes to its screening, and so removes most of plain QSGW's excess. A like method missed measured gaps by 0.3 eV on average over 101 crystals (Großmann and colleagues, 2025). Spin–orbit coupling and phonons, which both narrow gaps, are left out. Our DFT code calculates the first step and VASP the further cycles. Our own scripts extrapolate the first step in plane waves and k-points, add the cycles' change, corrected for their coarse mesh, and interpolate onto denser bands.", "caveats": ["The vertex's step is from 16 k-points, with 7 filled bands and 89 empty ones. The numerical error is about ±0.12 eV, its largest part from the vertex's bands and cycles."]}, "notes": ["QSGW with the vertex, by VASP on top of our DFT code's G₀W₀, on the structure that r²SCAN+rVV10 relaxed in our DFT code, without spin–orbit coupling or phonons. Starting from HSE06, the levels and orbitals are iterated in both G and the screening, first plainly and then with the attraction between electrons and holes in the screening.", "The attraction between electrons and holes makes the electrons screen more strongly, and that is what narrows the gap.", "Spin–orbit coupling on Te can narrow the gap by tenths of an eV or more where its p or d states form a band edge, above all a degenerate one."], "structure": {"cell": {"a": 7.016}, "sites": [["Ba", "4a", 0, 0, 0], ["Te", "4b", 0.5, 0.5, 0.5]], "relaxed_in": "r²SCAN+rVV10", "starting_structure": "a measured one from the Crystallography Open Database"}, "values": {"band_gap_by_QSGW_with_the_vertex_in_eV": 3.09, "least_direct_gap_by_QSGW_with_the_vertex_in_eV": 3.52}, "notes_on_the_results": {"notes": ["Band gap by QSGW with the vertex: 3.09 eV, indirect, from Γ to X. The least direct gap is 3.52 eV, at X.", "Between the two edge states HSE06 gives a gap of 2.30 eV, one step of GW from it gives 3.16, QSGW gives 3.49 and QSGW with the vertex gives 3.09."], "on_the_method": {"uncertainty_of_the_calculation": {"band gap": "0.12 eV"}}}, "run_times": {"this_calculation": ["Our DFT code, G₀W₀@HSE06 quasiparticle energies with their ground state, 2 runs (2 atoms, 209 bands, 100 eV screening cutoff): 20 s (3×3×3 k-mesh) and 34 s (4×4×4 k-mesh) on 4 vCPUs (AMD EPYC).", "Our DFT code, G₀W₀@r²SCAN quasiparticle energies with their ground state, 4 runs (2 atoms, 2×2×2 k-mesh): from 2 s (209 bands, 100 eV screening cutoff) to 2.1 min (1,581 bands, 400 eV screening cutoff) on 4 vCPUs (AMD EPYC), summing to 2.7 min.", "Our DFT code, r²SCAN+rVV10 single point with band energies (2 atoms, 5×5×5 k-mesh, bands at 7 k-points): 2 s on 4 vCPUs (AMD EPYC)."]}}